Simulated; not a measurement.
{"formula": "Rb4Mg3H10", "space_group": "Cmce", "property": "phonon spectrum", "method": {"name": "harmonic phonons by finite displacements in r²SCAN", "program": "The DFT code for the forces and phonopy 4.13 for the interpolation, with our own scripts for the force constants and sums", "known_error": "In our tests of r²SCAN on insulators without moments, the highest optical frequency at Γ, without any longitudinal shift, was typically 1.3% from the measured one (91 crystals) and the entropy at 298 K 1.2% (62), with nine in ten within about 6 and 4%, but one soft polar mode was 30% too low."}, "notes": ["The force constants are from frozen waves at 6 distinct wavevectors, on a superlattice that is at least 12 Å across.", "The LO–TO splitting is from Born charges and ε∞ found by perturbation theory with r²SCAN.", "The optical frequencies at Γ are without the shift of the longitudinal modes.", "The sums over the modes are given whether or not the crystal survives to each temperature, and leave out anharmonicity and thermal expansion.", "An instability between the calculated wavevectors could be missed, as could a weak one to a uniform strain.", "The Debye temperature is that of a Debye spectrum with the same mean frequency, and can lie far from the usual one, which rests on the sound waves.", "The dispersion's lines are in the reciprocal axes of the conventional cell, and run from Γ up to the wave that doubles the primitive cell. A point with * is interpolated, which is least sure for the lowest branches, and can make a real mode imaginary. At ζ = 0 the longitudinal modes have their shift for that direction. Only the lowest and the highest modes are listed, and … stands for the rest.", "Wavevectors q are in the reciprocal axes of the conventional cell. After ≡ comes the shortest equivalent one.", "The remaining notes are on the crystal's structure and ground state.", "The gap in r²SCAN is typically 20 to 30% too narrow, by our tests."], "values": {"has_imaginary_modes": false, "highest_frequency_cm-1": 1392, "optical_frequencies_at_gamma_cm-1": [45, 50, 52, 52, 57, 59, 59, 60, 69, 73, 73, 77, 80, 80, 81, 82, 82, 84, 90, 90, 91, 117, 144, 155, 155, 177, 181, 182, 189, 193, 196, 197, 203, 233, 235, 250, 270, 384, 393, 412, 427, 433, 442, 443, 448, 470, 489, 511, 540, 553, 566, 584, 596, 603, 608, 608, 638, 650, 692, 698, 723, 726, 728, 736, 755, 762, 787, 791, 821, 833, 848, 850, 858, 876, 895, 898, 968, 979, 980, 982, 998, 1018, 1026, 1029, 1038, 1047, 1058, 1140, 1150, 1159, 1160, 1202, 1206, 1216, 1218, 1232, 1233, 1382, 1391], "highest_longitudinal_frequency_at_gamma_cm-1": 1392, "frequencies_at_zone_boundary_cm-1": {"q = (0, 0, 1/2)": [30, 30, 30, 30, 47, 47, 54, 54, 60, 60, 68, 68, 69, 69, 76, 76, 80, 80, 86, 86, 88, 88, 89, 89, 135, 135, 155, 155, 179, 179, 185, 185, 194, 194, 203, 203, 234, 234, 260, 260, 389, 389, 418, 418, 435, 435, 463, 463, 494, 494, 523, 523, 561, 561, 590, 590, 606, 606, 623, 623, 706, 706, 710, 710, 725, 725, 749, 749, 786, 786, 830, 830, 832, 832, 852, 852, 889, 889, 974, 974, 981, 981, 997, 997, 1026, 1026, 1027, 1027, 1066, 1066, 1145, 1145, 1166, 1166, 1204, 1204, 1217, 1217, 1233, 1233, 1392, 1392], "q = (1, 0, 0) ≡ (0, 1, 0)": [45, 47, 47, 48, 51, 52, 52, 65, 68, 68, 69, 72, 73, 74, 76, 76, 78, 78, 78, 83, 87, 87, 87, 89, 115, 139, 154, 155, 174, 181, 182, 187, 193, 196, 196, 203, 234, 235, 252, 270, 382, 383, 421, 428, 430, 436, 440, 452, 457, 459, 505, 535, 544, 554, 573, 606, 607, 620, 623, 644, 657, 704, 708, 712, 722, 738, 744, 756, 785, 817, 820, 828, 832, 833, 848, 859, 884, 904, 904, 970, 976, 978, 983, 1018, 1025, 1029, 1032, 1036, 1047, 1072, 1137, 1152, 1163, 1168, 1216, 1218, 1225, 1228, 1236, 1250, 1384, 1386], "q = (1, 0, 1/2) ≡ (0, 1, 1/2)": [45, 45, 51, 51, 53, 53, 56, 56, 64, 64, 72, 72, 73, 73, 76, 76, 78, 78, 83, 83, 86, 86, 88, 88, 125, 125, 155, 155, 178, 178, 183, 183, 194, 194, 201, 201, 235, 235, 261, 261, 383, 383, 424, 424, 431, 431, 447, 447, 459, 459, 518, 518, 549, 549, 587, 587, 619, 619, 628, 628, 687, 687, 717, 717, 724, 724, 745, 745, 808, 808, 829, 829, 830, 830, 852, 852, 883, 883, 939, 939, 977, 977, 1006, 1006, 1024, 1024, 1030, 1030, 1066, 1066, 1143, 1143, 1167, 1167, 1217, 1217, 1227, 1227, 1242, 1242, 1385, 1385], "q = (1/2, 1/2, 0)": [47, 47, 51, 51, 63, 63, 68, 68, 70, 70, 71, 71, 73, 73, 74, 74, 77, 77, 82, 82, 86, 86, 94, 94, 131, 131, 176, 176, 180, 180, 188, 188, 198, 198, 206, 206, 209, 209, 255, 255, 384, 384, 420, 420, 429, 429, 477, 477, 526, 526, 541, 541, 561, 561, 604, 604, 619, 619, 642, 642, 650, 650, 720, 720, 732, 732, 776, 776, 809, 809, 826, 826, 862, 862, 867, 867, 892, 892, 911, 911, 974, 974, 1001, 1001, 1027, 1027, 1041, 1041, 1063, 1063, 1145, 1145, 1158, 1158, 1162, 1162, 1230, 1230, 1335, 1335, 1338, 1338], "q = (1/2, 1/2, 1/2)": [49, 49, 50, 50, 64, 64, 66, 66, 70, 70, 72, 72, 73, 73, 74, 74, 77, 77, 84, 84, 84, 84, 94, 94, 131, 131, 176, 176, 184, 184, 184, 184, 198, 198, 204, 204, 210, 210, 255, 255, 384, 384, 421, 421, 426, 426, 486, 486, 512, 512, 537, 537, 582, 582, 583, 583, 632, 632, 634, 634, 658, 658, 706, 706, 747, 747, 764, 764, 810, 810, 844, 844, 845, 845, 875, 875, 893, 893, 908, 908, 972, 972, 1000, 1000, 1028, 1028, 1040, 1040, 1064, 1064, 1145, 1145, 1157, 1157, 1163, 1163, 1230, 1230, 1335, 1335, 1338, 1338]}, "dispersion_cm-1": {"(ζ, 0, 0)": {"ζ = 0": [0, 0, 0, 45, 50, 52, 52, 57, 59, 59, 60, 69, 73, 73, 77, 80, 80, 81, "…", 1232, 1233, 1258, 1382, 1391], "ζ = 1/2*": [46, 49, 51, 52, 59, 67, 67, 68, 69, 70, 71, 72, 72, 73, 74, "…", 1230, 1230, 1333, 1336, 1338, 1338], "ζ = 1": [45, 47, 47, 48, 51, 52, 52, 65, 68, 68, 69, 72, 73, 74, 76, 76, "…", 1228, 1236, 1250, 1384, 1386]}, "(0, ζ, 0)": {"ζ = 0": [0, 0, 0, 45, 50, 52, 52, 57, 59, 59, 60, 69, 73, 73, 77, 80, 80, 81, "…", 1232, 1233, 1248, 1382, 1391], "ζ = 1/2*": [27, 29, 45, 49, 50, 52, 54, 55, 60, 64, 65, 70, 70, 75, 76, "…", 1231, 1235, 1249, 1382, 1389], "ζ = 1": [45, 47, 47, 48, 51, 52, 52, 65, 68, 68, 69, 72, 73, 74, 76, 76, "…", 1228, 1236, 1250, 1384, 1386]}, "(0, 0, ζ)": {"ζ = 0": [0, 0, 0, 45, 50, 52, 52, 57, 59, 60, 64, 69, 73, 73, 77, 80, 80, 81, "…", 1218, 1232, 1233, 1391, 1392], "ζ = 1/4*": [16, 16, 25, 42, 43, 52, 52, 57, 60, 64, 66, 68, 70, 72, 74, "…", 1218, 1233, 1233, 1391, 1392], "ζ = 1/2": [30, 30, 30, 30, 47, 47, 54, 54, 60, 60, 68, 68, 69, 69, 76, 76, 80, 80, 86, 86, 88, 88, 89, 89, 135, 135, 155, 155, 179, 179, "…", 1166, 1166, 1204, 1204, 1217, 1217, 1233, 1233, 1392, 1392]}}, "density_of_states": {"bin_width_cm-1": 100, "percent_of_modes": [24, 11, 5, 2, 7, 6, 6, 7, 9, 4, 7, 6, 4, 3]}, "mean_frequency_cm-1": 549, "mean_frequency_by_element_cm-1": {"Rb": 74, "Mg": 244, "H": 831}, "debye_temperature_of_the_mean_frequency_K": 1054, "widest_gap_cm-1": 111, "branch_groups": [{"branches": 24, "range_cm-1": [0, 96], "kinetic_energy_percent": {"Rb": 96}}, {"branches": 14, "range_cm-1": [115, 235], "kinetic_energy_percent": {"Mg": 87}}, {"branches": 2, "range_cm-1": [250, 271], "kinetic_energy_percent": {"Mg": 92}}, {"branches": 2, "range_cm-1": [382, 393], "kinetic_energy_percent": {"Mg": 92}}, {"branches": 48, "range_cm-1": [408, 1072], "kinetic_energy_percent": {"H": 97}}, {"branches": 12, "range_cm-1": [1137, 1392], "kinetic_energy_percent": {"H": 99}}], "zero_point_energy_meV_per_atom": 102.2, "vibrational_free_energy_meV_per_atom": {"50 K": 102, "100 K": 99, "200 K": 88, "298 K": 71, "600 K": -10, "1000 K": -167}, "vibrational_entropy_J_per_K_mol_atoms": {"50 K": 3.1, "100 K": 7.4, "200 K": 14.0, "298 K": 19.2, "600 K": 31.7, "1000 K": 43.0}, "isochoric_heat_capacity_J_per_K_mol_atoms": {"50 K": 4.8, "100 K": 7.8, "200 K": 11.5, "298 K": 14.8, "600 K": 20.6, "1000 K": 23.1}, "isochoric_specific_heat_at_298_K_J_per_g_K": 0.592, "mean_on_site_force_constant_N_per_m": {"Rb": 32, "Mg": 121, "H": 46}, "rms_displacement_along_one_axis_at_298_K_Å": {"Rb": 0.145, "Mg": 0.114, "H": 0.183}, "rms_displacement_along_one_axis_at_0_K_Å": {"Rb": 0.054, "Mg": 0.061, "H": 0.154}, "rms_displacement_by_axis_at_298_K_Å": {"Rb": {"a": 0.135, "b": 0.139, "c": 0.161}, "Mg": {"a": 0.115, "b": 0.116, "c": 0.11}, "H": {"a": 0.181, "b": 0.178, "c": 0.189}}}, "structure": {"cell": {"a": 6.004, "b": 14.091, "c": 13.393}, "sites": [["Rb", "8f", 0, 0.04, 0.3611], ["Rb", "8f", 0, 0.243, 0.1042], ["Mg", "4a", 0, 0, 0], ["Mg", "8f", 0, 0.1239, 0.844], ["H", "8e", 0.25, 0.3856, 0.25], ["H", "8f", 0, 0.0252, 0.1447], ["H", "8f", 0, 0.2426, 0.3554], ["H", "16g", 0.2135, 0.0988, 0.9616]], "relaxed_in": "r²SCAN", "starting_structure": "a calculated one from the Materials Project"}, "ground_state": {"method": "r²SCAN", "program": "dft", "energy_above_hull_meV_per_atom": 0, "magnetic_order": "none"}, "notes_on_the_results": {"notes": ["The zone's boundary is listed only where a wave doubles the cell. The softest mode there has 83% of its kinetic energy on Rb and 15% on Mg, and moves the atoms mostly along a. Rb moves furthest."]}, "run_times": {"this_property": ["r²SCAN single point (34 atoms, 24 k-points): 23 s on 4 vCPUs (AMD EPYC).", "r²SCAN single point, 136 runs: from 6 s (34 atoms, 24 k-points) to 31 s (68 atoms, 12 k-points) on 16 vCPUs (AMD EPYC), summing to 44 min.", "r²SCAN DFPT permittivity and Born charges with their ground state (34 atoms, 16 k-points, further k-points of its own for the field's response): 23 s on 16 vCPUs (AMD EPYC).", "phonopy, phonon spectrum and thermal properties from given force constants (34 atoms): 8 s on 4 vCPUs (AMD EPYC).", "phonopy, phonon density of states from given force constants (34 atoms): 4 s on 4 vCPUs (AMD EPYC).", "phonopy, phonon dispersion from given force constants (34 atoms): 2 s on 4 vCPUs (AMD EPYC).", "Together these used 12 vCPU-hours."]}}